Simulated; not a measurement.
{"series": "cyclo[C(CH2CH3)(SiI2)CHCHCHCH]* → (EtCp)* + SiI2* (EtCp is ethylcyclopentadienyl, C7H9), on the clean faces of conductors", "what_changes": "the face", "about": "These values are gathered from the members' own records, and the series may have further members that aren't given here. A pair of members is compared in the methods that have both. The methods disagree on it if two put it in opposite orders, each by more than any stated margin, and it's otherwise too close to tell if one is within that margin. Signs are counted likewise. A percentage is null where the mean size is within the margin. Agreement between methods doesn't show that they're right.", "quantities": [{"quantity": "the reaction's energy, in eV", "methods_and_checks": ["Plane-wave PAW DFT. rev-vdW-DF2 made the structures and vibrations, from starts that learned potentials proposed, and r²SCAN+rVV10, optB88-vdW and RPBE are single points on those structures. optB88-vdW is close kin to rev-vdW-DF2, so their agreement shows little, and RPBE has no dispersion, so it binds large fragments too weakly. A star marks what is adsorbed. Each fragment is alone in its cell on a clean face, where a film that grows is crowded and rough. Energies are electronic, with no zero-point energy unless they say so. Against 9 binding energies of H, O and small molecules on Ru, Rh and Ir, derived from measurements, the mean absolute error was 0.33 eV (29% of the mean size) in rev-vdW-DF2, 0.49 (43%) in r²SCAN+rVV10, 0.33 (29%) in optB88-vdW and 0.29 (25%) in RPBE. In rev-vdW-DF2, all of them were too strong. RPBE's error is mostly that of NH₃ and two alkanes, which it binds too weakly or not at all. In rev-vdW-DF2, 7 differences between them of over 0.2 eV (0.61 on average) were 25% off, and 100% had the right sign. So rev-vdW-DF2 missed our pass mark (0.2 eV and 25%, with differences under 50% off and 85% right in sign). Trends between faces are barely tested. No measured case had a halogen, a precursor or a large ligand, or was on Mo or a compound."], "members": [{"member": "CoSi₂(110)", "rev-vdW-DF2": -0.06, "r²SCAN+rVV10": 0.09, "optB88-vdW": -0.05, "RPBE": -0.34}, {"member": "CoSi₂(111)", "rev-vdW-DF2": -0.34, "r²SCAN+rVV10": -0.47, "optB88-vdW": -0.33, "RPBE": -0.57}, {"member": "CsCl-type RuSi(110)", "rev-vdW-DF2": 0.15, "r²SCAN+rVV10": 0.31, "optB88-vdW": 0.31, "RPBE": 0.75}, {"member": "IrSi(011)", "rev-vdW-DF2": 0.13, "r²SCAN+rVV10": 0.07, "optB88-vdW": 0.06, "RPBE": -0.45}, {"member": "NiSi(010)", "rev-vdW-DF2": -0.44, "r²SCAN+rVV10": -0.57, "optB88-vdW": -0.44, "RPBE": -0.55}, {"member": "NiSi(111)", "note": "SiI2* moves an atom of the slab by 0.88 Å, so it doesn't simply lie on the face as that was cut. ", "rev-vdW-DF2": -0.64, "r²SCAN+rVV10": -0.95, "optB88-vdW": -0.58, "RPBE": -0.81}, {"member": "δ-Ni₂Si(100)", "note": "SiI2* is 0.12 eV higher in rev-vdW-DF2 in the lowest pose found with no bond past the usual limit.", "rev-vdW-DF2": -0.63, "r²SCAN+rVV10": -0.59, "optB88-vdW": -0.56, "RPBE": -0.49}], "agreement": {"margin": 0.05, "all methods but RPBE": {"on_each_member's_sign": {"agree": 6, "disagree": 1}, "on_each_pair's_order": {"agree": 17, "disagree": 0, "too_close_to_tell": 4}}, "all methods": {"on_each_member's_sign": {"agree": 5, "disagree": 2}, "on_each_pair's_order": {"agree": 14, "disagree": 3, "too_close_to_tell": 4}}, "r²SCAN+rVV10 against rev-vdW-DF2": {"on_each_member's_sign": {"agree": 6, "disagree": 1}, "on_each_pair's_order": {"agree": 17, "disagree": 0, "too_close_to_tell": 4}, "mean_difference": -0.04, "mean_absolute_difference_as_percent_of_the_mean_size": 41.0, "mean_absolute_difference_in_changes_between_members_as_percent_of_their_mean_size": 50.1}, "optB88-vdW against rev-vdW-DF2": {"on_each_member's_sign": {"agree": 6, "disagree": 0, "too_close_to_tell": 1}, "on_each_pair's_order": {"agree": 19, "disagree": 0, "too_close_to_tell": 2}, "mean_difference": 0.0343, "mean_absolute_difference_as_percent_of_the_mean_size": 15.9, "mean_absolute_difference_in_changes_between_members_as_percent_of_their_mean_size": 20.6}, "RPBE against rev-vdW-DF2": {"on_each_member's_sign": {"agree": 6, "disagree": 1}, "on_each_pair's_order": {"agree": 14, "disagree": 3, "too_close_to_tell": 4}, "mean_difference": -0.09, "mean_absolute_difference_as_percent_of_the_mean_size": 88.3, "mean_absolute_difference_in_changes_between_members_as_percent_of_their_mean_size": 105.4}}}, {"quantity": "the barrier, as the rise from the reactants to the highest of them, the top and the products, in eV", "methods_and_checks": ["Plane-wave PAW DFT. rev-vdW-DF2 made the structures and vibrations, from starts that learned potentials proposed, and r²SCAN+rVV10, optB88-vdW and RPBE are single points on those structures. optB88-vdW is close kin to rev-vdW-DF2, so their agreement shows little, and RPBE has no dispersion, so it binds large fragments too weakly. A star marks what is adsorbed. Each fragment is alone in its cell on a clean face, where a film that grows is crowded and rough. Energies are electronic, with no zero-point energy unless they say so. Against 15 barriers of small molecules on Ru, Rh, Ir and NiAl, derived from measurements (three are those of functionals that match molecular beams, one of them RPBE), the mean absolute error was 0.41 eV (46% of the mean size) in rev-vdW-DF2, 0.50 (55%) in r²SCAN+rVV10, 0.35 (39%) in optB88-vdW and 0.16 (18%) in RPBE. On average rev-vdW-DF2 put the 7 from the gas 0.56 eV (77%) too low, the 5 splittings on the surface 0.29 eV (31%) too low and the 3 recombinations 0.28 eV (22%) too high. In rev-vdW-DF2, 29 differences between them of over 0.2 eV (0.87 on average) were 58% off, and 86% had the right sign. So rev-vdW-DF2 missed our pass mark (0.2 eV and 25%, with differences under 50% off and 85% right in sign). RPBE met it. Trends between faces are barely tested. No measured case had a halogen, a precursor or a large ligand, or was on Mo or a silicide."], "members": [{"member": "CoSi₂(110)", "rev-vdW-DF2": 0.78, "r²SCAN+rVV10": 1.08, "optB88-vdW": 0.61, "RPBE": 0.36}, {"member": "CoSi₂(111)", "rev-vdW-DF2": 0.68, "r²SCAN+rVV10": 0.72, "optB88-vdW": 0.67, "RPBE": 0.6}, {"member": "CsCl-type RuSi(110)", "rev-vdW-DF2": 1.09, "r²SCAN+rVV10": 1.28, "optB88-vdW": 1.13, "RPBE": 1.22}, {"member": "IrSi(011)", "rev-vdW-DF2": 1.0, "r²SCAN+rVV10": 1.15, "optB88-vdW": 1.0, "RPBE": 0.85}, {"member": "NiSi(010)", "note": "On the lowest proposed path DFT couldn't converge this step's saddle, so the barrier is only an estimate, which may be too high or too low. ", "rev-vdW-DF2": 1.25, "r²SCAN+rVV10": 1.47, "optB88-vdW": 1.15, "RPBE": 1.07}, {"member": "NiSi(111)", "note": "SiI2* moves an atom of the slab by 0.88 Å, so it doesn't simply lie on the face as that was cut. ", "rev-vdW-DF2": 0.54, "r²SCAN+rVV10": 0.61, "optB88-vdW": 0.51, "RPBE": 0.44}, {"member": "NiSi₂(111)", "rev-vdW-DF2": 0.87, "r²SCAN+rVV10": 1.08, "optB88-vdW": 0.83, "RPBE": 0.62}], "agreement": {"margin": 0.05, "all methods but RPBE": {"on_each_member's_sign": {"agree": 7, "disagree": 0}, "on_each_pair's_order": {"agree": 18, "disagree": 1, "too_close_to_tell": 2}}, "all methods": {"on_each_member's_sign": {"agree": 7, "disagree": 0}, "on_each_pair's_order": {"agree": 16, "disagree": 3, "too_close_to_tell": 2}}, "r²SCAN+rVV10 against rev-vdW-DF2": {"on_each_member's_sign": {"agree": 7, "disagree": 0}, "on_each_pair's_order": {"agree": 20, "disagree": 0, "too_close_to_tell": 1}, "mean_difference": 0.169, "mean_absolute_difference_as_percent_of_the_mean_size": 19.0, "mean_absolute_difference_in_changes_between_members_as_percent_of_their_mean_size": 36.0}, "optB88-vdW against rev-vdW-DF2": {"on_each_member's_sign": {"agree": 7, "disagree": 0}, "on_each_pair's_order": {"agree": 19, "disagree": 1, "too_close_to_tell": 1}, "mean_difference": -0.0443, "mean_absolute_difference_as_percent_of_the_mean_size": 6.3, "mean_absolute_difference_in_changes_between_members_as_percent_of_their_mean_size": 27.1}, "RPBE against rev-vdW-DF2": {"on_each_member's_sign": {"agree": 7, "disagree": 0}, "on_each_pair's_order": {"agree": 17, "disagree": 3, "too_close_to_tell": 1}, "mean_difference": -0.15, "mean_absolute_difference_as_percent_of_the_mean_size": 21.1, "mean_absolute_difference_in_changes_between_members_as_percent_of_their_mean_size": 65.3}}}]}